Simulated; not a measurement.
{"material": "amorphous SiO₂/largely crystalline HfO₂ with an oxide layer of 50% Ge and 50% Mo", "family": "dipole layers between amorphous silica and largely crystalline hafnia", "design": {"dopant": "Mo", "codopant": "Ge", "share": 50}, "added_cations_1e14_per_cm2": {"Ge": 3.63, "Mo": 3.63}, "method": "Learned potentials made this structure. NEP89 quenched the two films, and PET-MAD relaxed them, and then, with every mass set to 25 u, melted the middle of the stack at 5000 K, held it at 3200 K for 4.5 ps, cooled it to 1400 K in 9 ps and then to 100 K, and relaxed it. r²SCAN at 500 eV (PAW, Γ point, dipole correction) then relaxed it for up to 12 steps, towards 0.12 eV/Å. Atoms tagged 0 stayed where the potentials put them, and those tagged 2 moved as one body. The undoped stacks' and crystalline oxides' values were calculated beforehand in the DFT code, with the same PAW files. A threshold shift is the vacuum step of a blank, which is the same stack with a layer of HfO₂, less this stack's.", "check_against_measurements": "This method missed its check: for six elements, differences between mean shifts were 0.32 V off, where 0.25 was allowed and predicting no change gives 0.44. That supports a large change's direction, and not its size. The other quantities are unchecked. No measured shift was compared for Ge. No measured shift was compared for Mo.", "limits": "There is no silicon channel, gate metal or fixed charge, and the layer was put at the interface by hand. The potentials have no explicit long-range electrostatics. PET-MAD's energies favour large dipoles more than r²SCAN's do, so it probably exaggerates differences between layers. The slab's free faces can set its gap. The melt's height is fixed by an assumed volume for each oxide, which the added thickness mostly repeats.", "note": "This is one small glass. Its step scatters from glass to glass by 0.6 to 1.2 V, depending on the layer, so only the mean of many is a prediction. A state's shares are as the DFT code divides it among the atoms, and another division would give other shares.", "zero_of_the_shifts": "The blank only adds HfO₂ to HfO₂, which should shift nothing, yet its vacuum step lies 0.26 ± 0.05 V from that of the stack with no layer, for an unknown cause. So the zero of these shifts is unsure by about that much, and those from the blank were mostly more negative than the measured ones.", "threshold_shift_of_all_cells_V": {"mean": -0.362, "standard_error": 0.067, "cells": 127, "mean_from_the_stack_with_no_layer": -0.097}, "r2SCAN": {"vacuum_step_hafnia_less_silica_eV": -1.468, "slab_gap_eV": 2.87, "highest_filled_state_shares": {"O": 0.95, "Si": 0.0, "Hf": 0.05, "Mo": 0.0, "Ge": 0.0}, "lowest_empty_state_shares": {"O": 0.4, "Si": 0.0, "Hf": 0.05, "Mo": 0.55, "Ge": 0.0}, "threshold_shift_V": -0.456, "largest_force_left_eV_per_angstrom": 0.075, "dopants": {"Ge": {"effective_coordination_number": 3.9, "oxygen_bond_angstrom": 1.754, "share_of_its_oxygens_on_Si": 0.27, "share_of_its_oxygens_on_Hf": 0.53}, "Mo": {"effective_coordination_number": 3.78, "oxygen_bond_angstrom": 1.78, "share_of_its_oxygens_on_Si": 0.18, "share_of_its_oxygens_on_Hf": 0.41}}, "Si_O_Si_bridges": 44, "oxygens_on_one_Si": 8, "O_O_bonds": 0}, "structure_from_the_learned_potentials": {"cell_angstrom": [10.5, 10.5, 30.0], "elements": "O O O O O Si O Si O O O O Si O Si O Si O Si O O O O Si O Si Si Si O Si O O O Si O Si Si O Si Si O O Si O O Si O Si O O O O O O O Si Si O O O O Si O O O O O O Si O O Si O O O O Hf O Hf Hf Hf Hf O O O O O O O Hf O O O O O O Hf O Hf Hf O O O O O O Hf O O O O Hf O Hf O O O Hf O Hf O O O O Hf O O O O O Hf Hf Hf O O Hf Hf O O Hf O Hf Hf Hf Mo O Ge O O Mo O Mo O O O O O O O O O Ge Mo O Ge O O O O O O Ge", "tags": "1110100010101001100111111110100100011111110100100011001110100000010000101121112222212122212111212212111121221121212122222211221222121111121121121111111111111111111111111111", "positions_angstrom": [[5.124, 0.558, 10.938], [2.31, 7.688, 9.945], [6.208, 4.784, 11.555], [7.817, 4.798, 8.12], [9.357, 3.08, 12.058], [1.522, 1.25, 6.369], [5.402, 3.393, 7.863], [4.64, 0.647, 6.5], [6.028, 10.141, 13.327], [2.52, 8.545, 5.549], [4.124, 4.651, 9.916], [1.077, 5.396, 6.85], [4.894, 10.359, 9.483], [9.558, 6.74, 8.081], [8.636, 4.002, 6.964], [9.57, 0.927, 9.446], [3.358, 7.606, 12.758], [3.071, 0.876, 6.255], [10.462, 2.067, 8.723], [6.063, 7.586, 14.281], [1.768, 7.783, 12.424], [5.907, 9.079, 9.509], [3.721, 1.136, 13.076], [9.971, 5.837, 11.654], [9.282, 0.284, 12.063], [1.129, 8.091, 10.976], [4.7, 0.02, 12.425], [1.106, 8.886, 6.267], [7.473, 6.911, 9.548], [4.436, 5.568, 5.868], [0.708, 10.421, 5.806], [0.569, 2.928, 9.962], [4.964, 9.688, 5.867], [10.241, 6.297, 6.662], [1.336, 2.779, 5.764], [6.805, 8.684, 13.359], [4.578, 4.886, 11.467], [8.478, 9.243, 10.073], [2.973, 2.584, 13.058], [9.604, 10.26, 10.562], [4.065, 6.335, 12.04], [9.026, 5.106, 10.468], [2.011, 4.146, 6.396], [0.593, 9.589, 10.673], [1.316, 8.785, 7.893], [4.153, 4.334, 8.348], [1.513, 2.404, 12.364], [5.995, 3.208, 6.339], [0.04, 7.7, 5.884], [4.352, 5.691, 7.489], [10.35, 7.153, 10.806], [6.876, 8.155, 11.831], [7.597, 3.036, 6.233], [9.241, 5.176, 5.994], [3.28, 10.054, 9.544], [0.406, 3.252, 11.54], [7.162, 8.33, 10.234], [9.753, 3.099, 7.705], [8.342, 8.931, 13.985], [5.626, 4.54, 5.474], [3.855, 8.33, 7.788], [4.02, 8.399, 6.158], [4.667, 7.1, 5.422], [5.421, 1.825, 5.735], [1.115, 1.322, 7.914], [3.998, 9.038, 12.345], [2.792, 3.655, 7.749], [5.012, 0.698, 8.085], [2.661, 8.774, 8.81], [3.067, 4.83, 5.354], [3.886, 3.686, 12.304], [8.626, 5.834, 9.05], [6.554, 10.033, 16.113], [7.174, 10.424, 18.764], [2.299, 1.95, 24.645], [5.557, 8.313, 20.223], [4.046, 9.617, 20.591], [7.936, 2.612, 19.663], [7.548, 8.347, 24.218], [2.297, 5.761, 23.122], [0.548, 8.348, 24.22], [0.549, 3.097, 24.22], [7.549, 6.874, 22.83], [9.325, 10.263, 20.853], [0.548, 9.599, 22.635], [0.479, 5.494, 18.538], [0.549, 1.626, 22.83], [5.799, 7.202, 24.644], [0.549, 4.349, 22.637], [4.297, 3.472, 16.316], [9.296, 9.641, 24.591], [4.151, 0.458, 19.011], [2.422, 5.564, 20.944], [5.211, 2.94, 17.976], [9.297, 1.95, 24.643], [5.597, 3.062, 20.637], [4.049, 8.347, 24.221], [7.547, 1.624, 22.829], [7.793, 9.012, 17.324], [5.798, 5.761, 23.122], [5.781, 5.588, 20.926], [0.664, 5.535, 15.156], [1.25, 0.104, 18.797], [7.844, 1.995, 16.807], [2.298, 7.2, 24.646], [7.869, 7.99, 19.252], [5.797, 0.511, 23.119], [9.298, 7.2, 24.645], [5.879, 0.324, 20.974], [2.599, 8.355, 20.117], [4.046, 4.347, 22.639], [0.711, 9.542, 20.486], [7.548, 9.598, 22.634], [9.573, 6.654, 15.004], [4.046, 9.597, 22.636], [4.06, 5.766, 18.951], [2.296, 9.642, 24.594], [2.297, 0.512, 23.12], [0.548, 6.875, 22.831], [9.298, 0.512, 23.119], [5.798, 1.951, 24.644], [5.797, 4.393, 24.596], [2.481, 4.273, 16.85], [9.039, 5.579, 20.861], [7.548, 3.096, 24.22], [4.048, 1.625, 22.831], [10.491, 0.491, 14.802], [4.048, 6.873, 22.834], [7.546, 4.348, 22.637], [2.295, 4.392, 24.597], [4.005, 4.333, 20.484], [9.298, 5.761, 23.121], [7.454, 9.505, 20.519], [10.434, 2.982, 15.415], [2.719, 2.839, 19.693], [6.242, 1.763, 19.204], [1.99, 6.557, 19.2], [9.298, 4.39, 24.593], [2.338, 0.279, 21.047], [7.478, 4.276, 20.555], [5.798, 9.642, 24.593], [9.32, 6.422, 18.948], [5.871, 6.689, 19.064], [4.048, 3.096, 24.221], [7.506, 3.346, 11.528], [3.286, 7.373, 14.388], [1.347, 3.994, 15.584], [2.72, 3.204, 14.574], [7.838, 5.741, 15.325], [2.562, 1.336, 18.701], [7.409, 5.401, 18.818], [9.623, 1.503, 16.371], [9.305, 6.24, 13.034], [0.491, 8.228, 15.094], [2.695, 9.742, 15.802], [9.087, 7.384, 17.001], [7.351, 2.611, 10.023], [2.816, 1.746, 17.064], [2.341, 7.44, 17.302], [9.283, 10.244, 16.893], [0.195, 7.775, 19.704], [6.732, 1.166, 15.562], [2.171, 8.155, 15.674], [5.341, 2.104, 15.267], [6.284, 6.422, 15.606], [5.098, 5.187, 15.769], [0.74, 4.831, 11.807], [6.682, 2.319, 12.566], [8.11, 1.272, 14.458], [6.208, 7.412, 17.126], [0.02, 1.959, 17.73], [9.175, 0.037, 13.777]]}, "structure_after_r2SCAN": {"cell_angstrom": [10.5, 10.5, 30.0], "elements": "O O O O O Si O Si O O O O Si O Si O Si O Si O O O O Si O Si Si Si O Si O O O Si O Si Si O Si Si O O Si O O Si O Si O O O O O O O Si Si O O O O Si O O O O O O Si O O Si O O O O Hf O Hf Hf Hf Hf O O O O O O O Hf O O O O O O Hf O Hf Hf O O O O O O Hf O O O O Hf O Hf O O O Hf O Hf O O O O Hf O O O O O Hf Hf Hf O O Hf Hf O O Hf O Hf Hf Hf Mo O Ge O O Mo O Mo O O O O O O O O O Ge Mo O Ge O O O O O O Ge", "tags": "1110100010101001100111111110100100011111110100100011001110100000010000101121112222212122212111212212111121221121212122222211221222121111121121121111111111111111111111111111", "positions_angstrom": [[5.174, 0.517, 10.918], [2.332, 7.673, 9.929], [6.217, 4.713, 11.561], [7.817, 4.798, 8.12], [9.372, 3.045, 12.051], [1.522, 1.25, 6.369], [5.402, 3.393, 7.863], [4.64, 0.647, 6.5], [6.027, 10.074, 13.328], [2.52, 8.545, 5.549], [4.122, 4.608, 9.919], [1.077, 5.396, 6.85], [4.905, 10.336, 9.462], [9.558, 6.74, 8.081], [8.636, 4.002, 6.964], [9.58, 0.916, 9.431], [3.393, 7.554, 12.694], [3.071, 0.876, 6.255], [10.462, 2.067, 8.723], [6.133, 7.462, 14.176], [1.796, 7.743, 12.394], [5.919, 9.059, 9.452], [3.712, 1.046, 13.019], [10.002, 5.804, 11.596], [9.217, 0.24, 12.005], [1.146, 8.067, 10.955], [4.726, -0.045, 12.385], [1.106, 8.886, 6.267], [7.461, 6.881, 9.544], [4.436, 5.568, 5.868], [0.708, 10.421, 5.806], [0.58, 2.92, 9.952], [4.964, 9.688, 5.867], [10.241, 6.297, 6.662], [1.336, 2.779, 5.764], [6.842, 8.628, 13.316], [4.588, 4.813, 11.463], [8.51, 9.202, 9.973], [2.98, 2.497, 13.029], [9.605, 10.227, 10.517], [4.082, 6.269, 12.003], [9.047, 5.072, 10.437], [2.011, 4.146, 6.396], [0.596, 9.563, 10.68], [1.316, 8.785, 7.893], [4.153, 4.334, 8.348], [1.516, 2.354, 12.341], [5.995, 3.208, 6.339], [0.04, 7.7, 5.884], [4.352, 5.691, 7.489], [10.387, 7.113, 10.748], [6.908, 8.174, 11.772], [7.597, 3.036, 6.233], [9.241, 5.176, 5.994], [3.287, 10.05, 9.547], [0.419, 3.22, 11.53], [7.176, 8.324, 10.178], [9.753, 3.099, 7.705], [8.366, 8.889, 13.942], [5.626, 4.54, 5.474], [3.855, 8.33, 7.788], [4.02, 8.399, 6.158], [4.667, 7.1, 5.422], [5.421, 1.825, 5.735], [1.115, 1.322, 7.914], [4.041, 8.971, 12.251], [2.792, 3.655, 7.749], [5.012, 0.698, 8.085], [2.661, 8.774, 8.81], [3.067, 4.83, 5.354], [3.896, 3.611, 12.297], [8.626, 5.834, 9.05], [6.558, 9.831, 16.013], [7.325, 10.19, 18.603], [2.499, 1.696, 24.445], [5.743, 8.072, 20.08], [4.24, 9.374, 20.392], [8.137, 2.362, 19.497], [7.749, 8.094, 24.018], [2.497, 5.507, 22.923], [0.748, 8.095, 24.02], [0.749, 2.843, 24.02], [7.749, 6.62, 22.63], [9.514, 10.028, 20.664], [0.748, 9.345, 22.436], [0.626, 5.283, 18.34], [0.749, 1.372, 22.63], [6.0, 6.949, 24.444], [0.749, 4.095, 22.437], [4.352, 3.354, 16.27], [9.496, 9.388, 24.391], [4.328, 0.2, 18.779], [2.634, 5.302, 20.74], [5.246, 2.848, 17.95], [9.498, 1.696, 24.444], [5.83, 2.821, 20.476], [4.249, 8.093, 24.021], [7.748, 1.371, 22.63], [7.867, 8.807, 17.165], [5.998, 5.507, 22.922], [5.98, 5.346, 20.737], [0.746, 5.361, 15.032], [1.366, -0.07, 18.618], [7.724, 1.765, 16.823], [2.498, 6.947, 24.446], [8.018, 7.761, 19.087], [5.997, 0.258, 22.92], [9.498, 6.947, 24.445], [6.058, 0.098, 20.779], [2.778, 8.12, 19.94], [4.246, 4.093, 22.439], [0.895, 9.313, 20.289], [7.748, 9.344, 22.434], [9.676, 6.495, 14.93], [4.246, 9.343, 22.437], [4.253, 5.548, 18.754], [2.496, 9.388, 24.394], [2.498, 0.258, 22.921], [0.749, 6.622, 22.631], [9.498, 0.259, 22.919], [5.998, 1.698, 24.445], [5.998, 4.139, 24.396], [2.566, 4.186, 16.817], [9.235, 5.348, 20.683], [7.748, 2.843, 24.02], [4.248, 1.371, 22.631], [10.524, 0.472, 14.706], [4.248, 6.62, 22.634], [7.746, 4.094, 22.437], [2.495, 4.138, 24.397], [4.224, 4.073, 20.259], [9.499, 5.508, 22.921], [7.631, 9.279, 20.343], [10.452, 2.884, 15.523], [2.868, 2.584, 19.63], [6.448, 1.564, 18.98], [2.164, 6.313, 19.024], [9.498, 4.137, 24.394], [2.542, 0.053, 20.83], [7.678, 4.033, 20.372], [5.999, 9.389, 24.393], [9.488, 6.208, 18.793], [6.061, 6.457, 18.919], [4.248, 2.843, 24.021], [7.518, 3.286, 11.521], [3.367, 7.345, 14.322], [1.401, 3.852, 15.584], [2.734, 3.062, 14.558], [7.921, 5.576, 15.186], [2.736, 1.106, 18.612], [7.597, 5.164, 18.642], [9.573, 1.367, 16.345], [9.327, 6.228, 12.959], [0.555, 8.105, 15.015], [2.712, 9.692, 15.76], [9.204, 7.207, 16.861], [7.375, 2.573, 10.008], [2.872, 1.648, 17.0], [2.464, 7.309, 17.179], [9.318, 10.067, 16.703], [0.374, 7.541, 19.541], [6.697, 0.972, 15.477], [2.234, 8.092, 15.598], [5.313, 1.928, 15.22], [6.362, 6.25, 15.45], [5.172, 5.021, 15.596], [0.761, 4.798, 11.78], [6.693, 2.237, 12.537], [8.119, 1.194, 14.447], [6.316, 7.209, 16.983], [-0.148, 1.746, 17.778], [9.198, -0.012, 13.72]]}, "run_times": ["melt and quench of 2 cells with the learned potential PET-MAD, 64 runs (172 atoms): 2,213 to 8,244 s each on 4 vCPUs (AMD EPYC, Intel Xeon).", "r²SCAN relaxation, 128 runs (172 atoms): 115 to 1,035 s each on 16 vCPUs (AMD EPYC, Intel Xeon).", "HSE06 single point, 4 runs (172 atoms): 483 to 725 s each on 16 vCPUs (AMD EPYC, Intel Xeon)."]}